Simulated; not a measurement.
{"formula": "AcRePO", "space_group": "P4/nmm", "property": "plasma frequency and Fermi velocity", "method": {"name": "r²SCAN", "program": "The DFT code and BoltzTraP2 26.3.1", "known_error": "In our tests on 28 metals, its plasma frequencies missed the measured ones by 13% in the median and were mostly too high, most of all in the magnets Fe and FeSn, at 1.7 and 2.6 times the measured."}, "notes": ["BoltzTraP2 interpolated the bands from 6000 irreducible k-points. The sums over the Fermi surface are at 300 K, without spin–orbit coupling. The plasma frequency is Drude's, unscreened. All electrons are taken to have one mean free path λ, which isn't calculated. Correlations that make electrons heavier are left out."], "values": {"plasma_frequency_eV": 3.66, "rms_fermi_velocity_1e5_m_per_s": 5.38, "resistivity_times_mean_free_path_1e-16_ohm_m2": 20.3, "lowest_plasma_frequency_eV": 0.28, "highest_plasma_frequency_eV": 4.47, "resistivity_times_mean_free_path_along_best_axis_1e-16_ohm_m2": 13.6, "resistivity_times_mean_free_path_along_worst_axis_1e-16_ohm_m2": null}, "structure": {"origin_choice": 2, "cell": {"a": 4.029, "c": 9.282}, "sites": [["Ac", "2c", 0.25, 0.25, 0.3536], ["Re", "2a", 0.75, 0.25, 0], ["P", "2c", 0.25, 0.25, 0.8572], ["O", "2b", 0.75, 0.25, 0.5]], "relaxed_in": "r²SCAN", "starting_structure": "a calculated one from the Open Quantum Materials Database"}, "ground_state": {"method": "r²SCAN", "program": "dft", "energy_above_hull_meV_per_atom": 17, "magnetic_order": "none"}, "notes_on_the_results": {"notes": ["The plasma frequency is 4.47 eV in the ab plane and 0.28 along c, with a root mean square of 3.66. On their own k-mesh, these sums have 0.33 states per eV and atom at the Fermi level.", "The resistivity times λ is 13.6 × 10⁻¹⁶ Ω m² in the ab plane and 2800 along c, with a harmonic mean of 20.3. A product of over 999 isn't given as a value, since it is only rough, and the k-mesh's noise can make it far too low."]}, "run_times": {"this_property": ["r²SCAN single point with band energies, 2 runs (8 atoms, 294 k-points): 30 s (bands at 60 k-points) and 39 s (bands at 135 k-points) on 4 vCPUs (Intel Xeon).", "r²SCAN single point with band energies, 12 runs (8 atoms, 294 k-points): from 6 s (bands at 320 k-points) to 1.8 min (bands at 2,000 k-points) on 16 vCPUs, summing to 8.1 min.", "BoltzTraP2, band interpolation and Boltzmann transport, 5 runs (8 atoms, 4 bands): from 4 s (324 irreducible k-points) to 35 s (2,176 irreducible k-points) on 4 vCPUs (AMD EPYC), summing to 58 s.", "BoltzTraP2, band interpolation and Boltzmann transport (8 atoms, 4 bands, 6,000 irreducible k-points): 3.0 min on 32 vCPUs (AMD EPYC).", "Together these used 3.9 vCPU-hours."]}}